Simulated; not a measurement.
{"material": "amorphous As₄₈Te₅₂", "nominal_atomic_percent": {"As": 48.0, "Te": 52.0}, "how_its_cells_were_made": "A learned potential (a NEP) cooled 6 melts of about 100 atoms (starting temperature 1200 K) at 0.7 K/ps, under 0.3 GPa, and another, PET-MAD, annealed them. VASP, in r²SCAN+rVV10 without spin, then relaxed each glass's atoms and volume at 0 K. The melts were cooled under a load, which was chosen to bring six trial glasses near their measured densities. So fast a quench leaves more disorder than a real glass has, and the composition may really crystallise or unmix.", "cell": "Number 1 of 6. One cell's values scatter about the glass's.", "atoms_in_the_cell": {"As": 48, "Te": 52}, "structure": {"method": "A learned potential's quench, last relaxed in r²SCAN+rVV10 by our DFT code.", "cubic_cell_side_angstrom": 14.752, "positions_angstrom": {"As": [[5.41, 12.61, 8.27], [6.84, 10.18, 14.49], [5.6, 9.98, 5.82], [7.85, 0.81, 8.45], [13.9, 0.7, 4.13], [10.79, 3.81, 11.17], [1.38, 5.18, 9.63], [6.25, 10.28, 2.17], [4.29, 0.09, 8.26], [5.05, 13.33, 1.69], [14.49, 12.75, 5.08], [1.69, 11.65, 2.57], [3.41, 4.9, 6.4], [9.37, 9.2, 8.49], [1.1, 11.79, 12.65], [3.38, 11.61, 13.67], [0.98, 10.61, 4.76], [3.91, 12.11, 3.56], [6.63, 8.74, 7.73], [12.7, 11.32, 7.69], [6.91, 1.79, 1.0], [11.79, 0.31, 13.4], [9.18, 9.33, 14.42], [6.26, 7.82, 2.76], [14.63, 3.27, 5.99], [6.55, 13.1, 6.1], [11.36, 7.19, 6.66], [1.82, 6.4, 7.51], [13.83, 6.21, 9.8], [1.5, 4.5, 1.05], [10.14, 8.1, 3.32], [4.51, 12.83, 11.79], [10.43, 9.48, 6.24], [9.05, 1.16, 2.08], [7.61, 6.92, 6.4], [12.5, 11.33, 10.16], [13.81, 5.84, 12.28], [8.17, 1.35, 4.41], [3.15, 13.74, 0.19], [7.13, 4.11, 1.85], [2.27, 2.71, 6.5], [6.12, 0.76, 6.67], [8.41, 8.82, 4.98], [14.5, 12.97, 7.56], [1.0, 7.74, 3.03], [9.41, 6.75, 8.09], [10.57, 12.72, 10.85], [4.67, 0.08, 13.27]], "Te": [[1.12, 10.28, 9.65], [1.59, 0.96, 3.21], [6.87, 3.64, 4.4], [12.21, 11.51, 14.07], [2.32, 5.58, 13.51], [8.92, 12.56, 7.08], [11.24, 5.86, 12.75], [4.4, 3.85, 13.1], [5.58, 8.51, 12.81], [0.95, 2.73, 8.75], [12.13, 4.38, 8.97], [13.72, 9.33, 3.72], [14.13, 8.48, 12.46], [14.48, 13.02, 14.55], [1.88, 13.56, 10.82], [5.13, 0.97, 2.76], [2.83, 14.01, 5.03], [7.61, 3.1, 12.84], [13.68, 3.21, 3.34], [14.64, 5.86, 5.89], [10.76, 5.8, 4.49], [0.46, 1.93, 13.86], [2.12, 8.17, 11.05], [8.29, 4.53, 10.54], [2.22, 9.42, 1.32], [4.76, 6.87, 0.71], [2.88, 1.57, 11.96], [12.58, 0.05, 7.3], [4.85, 7.38, 9.24], [12.89, 8.94, 0.19], [14.2, 6.21, 1.56], [8.21, 7.8, 12.3], [4.95, 4.72, 8.55], [11.2, 0.28, 9.7], [11.32, 9.05, 10.39], [10.41, 2.09, 5.53], [12.65, 1.99, 0.5], [3.62, 10.92, 7.31], [9.05, 3.1, 7.8], [8.2, 12.22, 9.85], [12.4, 14.16, 2.39], [5.78, 1.29, 10.09], [11.94, 12.2, 4.45], [9.72, 3.64, 1.55], [3.42, 5.25, 2.68], [7.11, 12.46, 13.28], [13.48, 1.19, 11.61], [8.7, 11.07, 2.28], [14.31, 9.23, 7.58], [8.89, 7.2, 1.18], [9.27, 0.8, 12.65], [4.28, 8.06, 4.64]]}}, "density": {"method": "The volume that VASP's r²SCAN+rVV10 gave after the learned potential's quench.", "known_error": "It was about 4% under the measured density in 32 chalcogenide glasses and films.", "g_per_cm3": 5.29}, "thermal_conductivity": {"method": "Calculated by the harmonic theory of Allen and Feldman, in r²SCAN+rVV10 without spin, by our plane-wave PAW DFT code. That relaxed the cell's atoms again at its volume, to 0.003 eV/Å, and found its force constants by perturbation theory, at 300 eV and Γ. They were interpolated to 4×4×4 wavevectors. The long-ranged forces of the Born charges are left out in this cell, where the filled and empty levels at that k-point, which may be a defect's, lie within 0.5 eV, and the levels there are smeared by 0.05 eV. A mode's diffusivity sums its couplings to the others by the heat flux, and we gave that sum's delta function a Gaussian's standard deviation of 0.31 meV, which is four spacings of the lower half of the modes. The modes have Bose–Einstein statistics, and the structure is frozen at every temperature. Anharmonicity, the long free paths of sound waves, any electrons' heat and a film's interfaces are left out.", "known_error": "It usually reads low, and it failed its check on changes. For about 35 chalcogenide glasses and films at room temperature, it gave a median of about 0.75 of the measured value, and 0.6 to 1.15 for eight in ten. Most bulk selenides read about 0.7, as did Ge₂Sb₂Te₅, the best-measured film, while one laboratory's films and two Te-rich glasses mostly read high. It followed the changes among bulk Ge–Ga–Se glasses, but among like tellurides it did worse than assuming none. Other temperatures are unchecked, and many such glasses soften or crystallise below 600 K.", "at_300_k_w_per_m_k": 0.115, "along_x_y_and_z_at_300_k_w_per_m_k": [0.113, 0.109, 0.122], "by_temperature_w_per_m_k": {"100 K": 0.108, "150 K": 0.112, "200 K": 0.113, "250 K": 0.114, "300 K": 0.115, "400 K": 0.115, "500 K": 0.115, "600 K": 0.115}}, "run_times": ["r²SCAN+rVV10 relaxation, perturbation theory and Allen–Feldman sums in our DFT code (100 atoms): 2,762 s on 16 vCPUs (AMD EPYC)."]}